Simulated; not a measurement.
{"formula": "C13H15N3O2", "space_group": "P-1", "property": "band gap", "method": {"name": "HSE06, without phonons or spin–orbit coupling, but for the values that name the coupling", "program": "dft", "known_error": ""}, "notes": ["Coordinates of k are in the reciprocal axes of the conventional cell."], "values": {"band_gap_eV": 3.35, "gap_type": "indirect", "valence_top_at": "zone-boundary point k = (0.5, 0, 0)", "conduction_bottom_at": "zone-boundary point k = (0.5, −0.5, 0)", "least_direct_gap_eV": 3.39, "least_direct_gap_at": "zone-boundary point k = (0.5, 0, 0)", "band_gap_with_spin_orbit_eV": 3.35}, "structure": {"cell": {"a": 7.051, "b": 8.324, "c": 10.501, "alpha": 98.31, "beta": 108.84, "gamma": 97.32}, "sites": [["C", "2i", 0.104, 0.0207, 0.1792], ["C", "2i", 0.1736, 0.492, 0.7818], ["C", "2i", 0.1718, 0.4204, 0.8926], ["C", "2i", 0.189, 0.2019, 0.233], ["C", "2i", 0.2589, 0.7964, 0.4955], ["C", "2i", 0.2631, 0.667, 0.5649], ["C", "2i", 0.2637, 0.5111, 0.0267], ["C", "2i", 0.267, 0.1106, 0.5708], ["C", "2i", 0.2715, 0.6562, 0.8047], ["C", "2i", 0.271, 0.938, 0.5918], ["C", "2i", 0.2679, 0.4394, 0.1475], ["C", "2i", 0.3568, 0.676, 0.0481], ["C", "2i", 0.3619, 0.7482, 0.9386], ["H", "2i", 0.0534, 0.9997, 0.8903], ["H", "2i", 0.0957, 0.4227, 0.6781], ["H", "2i", 0.0964, 0.2934, 0.8752], ["H", "2i", 0.098, 0.2605, 0.286], ["H", "2i", 0.1046, 0.9625, 0.266], ["H", "2i", 0.1246, 0.1188, 0.492], ["H", "2i", 0.1956, 0.9621, 0.1268], ["H", "2i", 0.2544, 0.7868, 0.3911], ["H", "2i", 0.2793, 0.1906, 0.6661], ["H", "2i", 0.2891, 0.4854, 0.4315], ["H", "2i", 0.3468, 0.224, 0.303], ["H", "2i", 0.3482, 0.4494, 0.5919], ["H", "2i", 0.3924, 0.157, 0.5382], ["H", "2i", 0.428, 0.7466, 0.1519], ["H", "2i", 0.4358, 0.875, 0.9543], ["O", "2i", 0.1838, 0.2797, 0.1169], ["O", "2i", 0.3436, 0.5183, 0.2657], ["N", "2i", 0.2583, 0.5031, 0.5202], ["N", "2i", 0.2741, 0.7336, 0.6953], ["N", "2i", 0.2827, 0.9025, 0.7129]], "relaxed_in": "r²SCAN+rVV10", "starting_structure": "a measured one from the Crystallography Open Database"}, "ground_state": {"method": "r²SCAN+rVV10", "program": "dft", "energy_above_hull_meV_per_atom": 184, "band_gap_eV": 2.52, "magnetic_order": "none"}, "notes_on_the_results": {"notes": ["Spin–orbit coupling doesn't change the gap in r²SCAN on this structure, and so is taken not to change HSE06's.", "The remaining notes are on the crystal's structure and ground state.", "Its volume ends 5% smaller than in the measured structure from which it began. The calculation leaves out thermal and zero-point expansion."]}, "run_times": {"this_property": ["HSE06 single point with band energies (66 atoms, 24 k-points, bands at 5 k-points): 56 s on 32 vCPUs (Intel Xeon).", "r²SCAN single point, 2 runs (66 atoms): 14 s (24 k-points) and 20 s (72 k-points) on 16 vCPUs (Intel Xeon).", "r²SCAN single point with band energies, 2 runs (66 atoms, 24 k-points): 28 s (bands at 29 k-points) and 33 s (bands at 54 k-points) on 16 vCPUs (Intel Xeon).", "r²SCAN+SOC single point with band energies (66 atoms, 24 k-points, with a search for the band edges over many further k-points): 56 s on 16 vCPUs (Intel Xeon).", "Together these used 70 vCPU-minutes.", "Of these, the runs added for a study of the band edges with spin–orbit coupling (methods run: r²SCAN, r²SCAN+SOC) used 40 vCPU-minutes.", "A calculation may also rest on runs that weren't added for it."]}}